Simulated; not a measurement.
{"formula": "GaAl3O6", "space_group": "P-1", "property": "vacancy", "of": {"defect": "Al vacancy", "site": ["Al", "2i", 0.2035, 0.7043, 0.1822], "charge": 0}, "method": {"name": "r²SCAN supercell, relaxed in a fixed cell", "program": "dft", "known_error": "In 25 pure metals the vacancy's energy was 0.3 eV from the measured one on average and up to 1.1 eV off, and five vacancies other than O's in compounds with a gap were 0.2 to 1.1 eV too low; no alloy or metallic compound was checked, and of magnetic compounds only two oxides, whose O vacancies were 0.3 and 0.9 eV too high."}, "notes": ["Those differ slightly, which adds to the error of any difference between the runs, and can by itself fail a check.", "It is in a supercell of 120 atoms that repeats every 10.2 Å.", "In the compound the chemical potential of Al is at most its element's, and wherever it is lower, the vacancy costs less by as much.", "Only the neutral defect was calculated, though in a crystal with a gap a charged one may cost less.", "An element's sites are numbered in the order in which the structure lists them.", "The remaining notes are on the crystal's structure and ground state.", "The gap in r²SCAN is typically 20 to 30% too narrow, by our tests."], "caution": "Some of these results are doubtful; see the notes after them.", "values": {"formation_energy_with_its_atom_put_in_its_element_eV": 12.63, "the_same_with_no_atom_moved_eV": 13.32, "element_as": "fcc Al (space group Fm-3m)", "change_of_net_moment_muB": 3.0}, "structure": {"cell": {"a": 5.67, "b": 5.864, "c": 6.13, "alpha": 76.17, "beta": 76.28, "gamma": 89.99}, "sites": [["Ga", "2i", 0.2041, 0.2051, 0.181], ["Al", "2i", 0.2035, 0.7043, 0.1822], ["Al", "2i", 0.3173, 0.0799, 0.6822], ["Al", "2i", 0.3179, 0.579, 0.6813], ["O", "2i", 0.1093, 0.3299, 0.6803], ["O", "2i", 0.1165, 0.8329, 0.6678], ["O", "2i", 0.2577, 0.5078, 0.003], ["O", "2i", 0.2586, 0.9907, 0.0034], ["O", "2i", 0.433, 0.6613, 0.3453], ["O", "2i", 0.4389, 0.1643, 0.3518]], "relaxed_in": "r²SCAN", "starting_structure": "an ordered model of a disordered alloy, made by putting other elements into a structure from the Materials Project or the Crystallography Open Database and relaxing it with the learned potential PET-OMat"}, "ground_state": {"method": "r²SCAN", "program": "dft", "energy_above_hull_meV_per_atom": 12, "magnetic_order": "none"}, "notes_on_the_results": {"notes": ["Of the sites that DFT relaxed, the cheapest is Al1.", "Relaxing moves the nearest atoms: 4 O by 0.05 to 0.17 Å outwards.", "The crystal's gap in r²SCAN is 4.65 eV, and the vacancy leaves 3.0 empty states in it, about 1.1 eV above the valence band. Its filled levels lie up to about 0.3 eV above the valence band.", "Many real oxides, nitrides and halides trap a hole on one or two anions beside a cation's vacancy, and a functional without exact exchange tends to spread it. So such a vacancy's empty levels may lie much deeper in the gap, and nothing here shows that it is a shallow acceptor.", "A learned potential (PET-OMat) gave DFT its first guesses. It also pushed the atoms around this vacancy to look for other minima, and found five low ones. None of those led DFT to a clearly lower form. 12 further starting structures for DFT had a new bond between two of the vacancy's anions. Those gave no clearly lower form. Also relaxed: Al1 from a pushed guess, 0.35 eV higher (its largest move is O's 1.20 Å, its shortest new contact is O–O at 1.34 Å and its highest filled level lies about 1.0 eV above the valence band); Al1 from another pushed guess, 0.42 eV higher (its largest move is O's 1.17 Å, its shortest new contact is O–O at 1.34 Å and its highest filled level lies about 1.1 eV above the valence band); Al1 from another pushed guess, 0.61 eV higher (its largest move is Al's 1.70 Å and its shortest new contact is Al–O at 1.81 Å); Al3 from a pushed guess, 0.61 eV higher; Al3 from its first guess, 0.78 eV higher; Al2 from its first guess, 0.78 eV higher; Al1 from another pushed guess, 0.85 eV higher; Al1 from another pushed guess, 0.99 eV higher; Al2 from a pushed guess, 1.20 eV higher; Al1 from a starting structure with bonded anions, 1.25 eV higher; Al3 from another pushed guess, 1.40 eV higher; Al2 from another pushed guess, 1.66 eV higher; and 6 more."]}, "run_times": {"this_property": ["The learned potential PET-OMat, relaxations of a supercell with a vacancy (119 atoms, 3 defect positions): 5.7 min on 16 vCPUs (AMD EPYC).", "r²SCAN relaxation in a fixed cell, 47 runs (119 atoms, 8 k-points): from 35 s (8 steps) to 3.5 min (spin-polarised, 11 steps) on 16 vCPUs, summing to 86 min.", "r²SCAN relaxation in a fixed cell, 8 runs (8 k-points): from 4 s (120 atoms, 5 steps) to 9 s (119 atoms, spin-polarised, 11 steps) on one H100 GPU, summing to 57 s.", "r²SCAN single point, 44 runs (119 atoms, spin-polarised): from 41 s to 2.0 min (both of those: 8 k-points) on 16 vCPUs, summing to 55 min.", "r²SCAN single point, 17 runs: from 10 s (20 atoms, 48 k-points) to 6.9 min (119 atoms, 8 k-points, spin-polarised) on 4 vCPUs, summing to 57 min.", "r²SCAN single point, 6 runs (119 atoms, 8 k-points, spin-polarised): 5 s each on one H100 GPU, summing to 29 s.", "r²SCAN single point (119 atoms, 8 k-points, spin-polarised): 3.4 min on 16 vCPUs (AMD EPYC).", "Together these used 44 vCPU-hours and 86 s of an H100.", "Its runs, timed or not, include those on the perfect crystal, but not any shared ones behind its element's energy."]}}